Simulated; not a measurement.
{"formula": "AuBrF6", "space_group": "P2_1", "property": "band gap", "method": {"name": "HSE06, without phonons or spin–orbit coupling, but for the values that name the coupling", "program": "dft", "known_error": "In our one test on a compound with trivalent Cu, Ag or Au, the mixed-valent AgO, HSE06's gap was a few tenths of an eV narrower than the measured one, though it often overstates other metals' gaps between d levels."}, "notes": ["If this gap lies between the filled and the empty d levels of Au, excitations within that shell can absorb light far below it.", "The change that spin–orbit coupling makes to the gap is from HSE06 made self-consistent with it.", "Coordinates of k are in the reciprocal axes of the conventional cell."], "values": {"band_gap_eV": 3.93, "gap_type": "direct", "valence_top_at": "zone-boundary point k = (0, 0, 0.5)", "conduction_bottom_at": "zone-boundary point k = (0, 0, 0.5)", "least_direct_gap_eV": 3.93, "band_gap_with_spin_orbit_eV": 3.94, "gap_type_with_spin_orbit": "indirect", "least_direct_gap_with_spin_orbit_eV": 3.97}, "structure": {"cell": {"a": 5.158, "b": 5.658, "c": 8.436, "beta": 99.61}, "sites": [["Au", "2a", 0.2521, 0, 0.4056], ["Br", "2a", 0.0317, 0.9854, 0.8312], ["F", "2a", 0.1743, 0.8181, 0.2033], ["F", "2a", 0.1994, 0.7143, 0.871], ["F", "2a", 0.2069, 0.7257, 0.5302], ["F", "2a", 0.3013, 0.2798, 0.2745], ["F", "2a", 0.3076, 0.1446, 0.9267], ["F", "2a", 0.3293, 0.1866, 0.596]], "relaxed_in": "r²SCAN+rVV10", "starting_structure": "a calculated one from the Materials Project"}, "ground_state": {"method": "r²SCAN+rVV10", "program": "dft", "energy_above_hull_meV_per_atom": 0, "band_gap_eV": 2.42, "band_gap_with_spin_orbit_eV": 2.38, "magnetic_order": "none"}, "notes_on_the_results": {"notes": ["The valence bands are as high at a point near k = (0.18, 0.01, −0.54), to within 0.01 eV.", "In hindsight, the test on AgO probably shows no error of HSE06's."]}, "run_times": {"this_property": ["HSE06 single point with band energies, 2 runs (16 atoms): 23 s (18 k-points, bands at 3 k-points) and 44 s (40 k-points, bands at 5 k-points) on 16 vCPUs (AMD EPYC).", "HSE06+SOC single point with band energies (16 atoms, 18 k-points, bands at 3 k-points): 2.9 min on 16 vCPUs (AMD EPYC).", "Together these used 65 vCPU-minutes."]}}